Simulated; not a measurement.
{"formula": "BaGa4O7", "space_group": "Pmn2_1", "property": "piezoelectric response", "method": {"name": "r²SCAN, from the Berry phases and stresses of strained cells, the Born charges and the vibrations at Γ, at 0 K", "program": "dft", "known_error": "In our tests of r²SCAN on three crystals like wurtzite, d₃₃ was 2 to 20% from the measured one, and a soft crystal's coefficients, or those whose electrons' and atoms' parts largely cancel, can be much further off."}, "notes": ["The coefficients are the independent ones of one domain, in Voigt's notation, with x along a and y in the plane of a and b. e is for a held strain, and d for a free crystal.", "The remaining notes are on the crystal's structure and ground state.", "The gap in r²SCAN is typically 20 to 30% too narrow, by our tests."], "values": {"largest_longitudinal_e_C_per_m2": 2.09, "largest_longitudinal_d_pC_per_N": 30.0, "largest_shear_d_pC_per_N": 24.7, "size_of_hydrostatic_d_pC_per_N": 24.3, "largest_longitudinal_g_mV_m_per_N": 180, "largest_thickness_coupling_k2_percent": 36.0, "largest_shear_thickness_coupling_k2_percent": 8.9, "largest_clamped_film_e31f_C_per_m2": 0.59, "largest_harvesting_figure_GPa": 3.0, "e_C_per_m2": {"e15": 0.27, "e24": 0.49, "e31": 0.39, "e32": 0.23, "e33": 2.09}, "d_pC_per_N": {"d15": 8.0, "d24": 16.2, "d31": -0.8, "d32": -4.9, "d33": 30.0}, "elastic_constants_GPa": {"C11": 81.3, "C12": 27.5, "C13": 19.6, "C22": 80.8, "C23": 21.7, "C33": 73.8, "C44": 30.3, "C55": 33.5, "C66": 18.5}}, "structure": {"cell": {"a": 13.109, "b": 5.237, "c": 4.985}, "sites": [["Ba", "2a", 0, 0.1772, 0], ["Ga", "4b", 0.1172, 0.6782, 0.4955], ["Ga", "4b", 0.249, 0.1871, 0.4841], ["O", "2a", 0, 0.8244, 0.3799], ["O", "4b", 0.1265, 0.7232, 0.8597], ["O", "4b", 0.1282, 0.3399, 0.4109], ["O", "4b", 0.2319, 0.8505, 0.3551]], "relaxed_in": "r²SCAN", "starting_structure": "a calculated one from the Alexandria database"}, "ground_state": {"method": "r²SCAN", "program": "dft", "energy_above_hull_meV_per_atom": 37, "magnetic_order": "none"}, "notes_on_the_results": {"notes": ["The longitudinal e is largest in size along c, at +2.09 C/m². Of that, −0.42 comes from the electrons with the atoms held, and +2.51 from the atoms' shifts.", "A plate's most nearly longitudinal thickness vibration has a coupling k² of up to 36.0%, with the plate's normal along c. Along it, the static permittivity with the cell held is 12.0, and the stiffness against stretching is 74 GPa. A shear thickness vibration's k² is up to 8.9%, with the normal along (x, y, z) = (0.00, 0.77, 0.63). Its motion is along (x, y, z) = (0.00, −0.69, 0.73), with an e of 0.58 C/m² in size and a stiffness at zero field of 28.3 GPa. The static permittivity along that normal is 13.9.", "In a film that its substrate holds in the plane, the transverse coefficient e₃₁,f, which is the charge on its faces for a stretch in the plane, is up to 0.59 C/m² in size, with the film's normal along (x, y, z) = (0.82, 0.00, 0.57). With that normal, e₃₁,f is +0.59 C/m² for a stretch along (x, y, z) = (−0.57, 0.00, 0.82), against −0.05 for one across that. Of the +0.59, −0.28 comes from the electrons with the atoms held, and +0.87 from the atoms' shifts, to which the vibration at 83 cm⁻¹ (66% Ba, 21% Ga and 13% O, by kinetic energy) gives +0.46. The harvesting figure e₃₁,f²/ε is up to 3.0 GPa, with the normal along (x, y, z) = (0.84, 0.00, 0.54), where the film's relative permittivity is 12.8.", "In size, the largest longitudinal d is 30.0 pC/N, along c. The largest voltage coefficient g of a plate with electrodes on its faces, which is d over the free crystal's permittivity, both along its normal, is 180 mV m/N, along c. The largest shear coefficient of any cut is 24.7 pC/N in size, with the field along (x, y, z) = (0.00, 0.69, 0.72), and the shear in a plane that contains the field. The hydrostatic coefficient, which is the polarisation that an equal pressure on all sides gives, is 24.3 pC/N in size. For a field along the polar axis, in whichever sense gives the larger result, the least of the three principal strain coefficients is −4.9 pC/N.", "The remaining notes are on the crystal's structure and ground state.", "The crystal lies 37 meV per atom above another structure of this formula, one built by analogy with a form of BaFe₄O₇, in space group P6_3/m."]}, "run_times": {"this_property": ["r²SCAN DFPT Γ-point phonons, permittivity and Born charges with their ground state (24 atoms, 32 k-points, further k-points of its own for the field's response): 2.0 min on 16 vCPUs (AMD EPYC).", "r²SCAN single point with Berry-phase polarisation, 7 runs (24 atoms, 50 k-points): 1.9 to 2.6 min each on 4 vCPUs (AMD EPYC), summing to 14 min.", "Together these used 90 vCPU-minutes."]}}